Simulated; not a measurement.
{"formula": "Ba4RhAs", "space_group": "P2_1/c", "property": "Bader charges", "method": {"name": "r²SCAN, with Bader's analysis of the density", "program": "our DFT code", "known_error": "In our tests on over 100 crystals, our DFT code's and VASP's mean charges of an element differed by 0.01 e in the median, and by about 0.3 e at most, in perchlorates, where our DFT code's match a calculation with all the electrons."}, "notes": ["Sites are numbered by element in the order of the structure's list, and are given only where an element's atoms differ by 0.05 e or more.", "A Bader charge is not an oxidation state: in a salt it's usually smaller, and in an alloy it also counts how the atoms share the space.", "Our own script averages the atoms' charges, and gives any maximum of the density on a bond between two like atoms of a non-metal or metalloid to those atoms."], "caution": "Some of these results are doubtful; see the notes after them.", "structure": {"cell": {"a": 8.931, "b": 7.569, "c": 8.929, "beta": 115.86}, "sites": [["Ba", "4e", 0.1448, 0.2101, 0.3302], ["Ba", "4e", 0.3326, 0.694, 0.6422], ["Rh", "2a", 0, 0, 0], ["As", "2d", 0.5, 0, 0.5]], "relaxed_in": "r²SCAN", "starting_structure": "a calculated one from the Alexandria database"}, "values": {"mean_charges_e": null}, "ground_state": {"method": "r²SCAN", "program": "our DFT code", "energy_above_hull_meV_per_atom": 78, "magnetic_order": "ferromagnetic", "kind_of_order_is_decided_in_this_method": false}, "notes_on_the_results": {"notes": ["A run for this analysis departs from the ground state's: a moment differs by 0.78 μB. So one of the two isn't converged, or they are in different states. For that reason its figures, which follow, don't count as the crystal's values.", "Bader charges, in e, as each element's mean: Ba +0.98, Rh −1.99 and As −1.94.", "Where an element's atoms differ, their charges by site are: Ba1 +0.93 and Ba2 +1.04.", "The atoms' regions have mean volumes, in Å³, of: Ba 42.0, Rh 50.9 and As 52.7.", "The remaining notes are on the crystal's structure and ground state.", "Started from a learned potential's guess instead, DFT relaxes the crystal into another form, with space group C2/m and 39.12 Å³ per atom, which is 36 meV per atom lower, and which the energy above the hull doesn't count.", "The magnetic order is undecided, since the lowest states are too close to rank with confidence. DFT often gives a metal weak moments that the real one lacks, so this one's may not be real."]}, "run_times": {"this_property": ["Our DFT code, r²SCAN single point with Bader charges (12 atoms, 160 k-points, spin-polarised): 2.1 min on 16 vCPUs (AMD EPYC)."]}}